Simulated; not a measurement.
{"formula": "Ir5Ga", "space_group": "Cmmm", "property": "optical response and colour of a metal", "method": {"name": "r²SCAN", "program": "dft", "known_error": "In our tests on 21 metals, its reflectance near 633 nm missed the measured one by 4 percentage points in the median, but by 19 to 28 in copper, TiN and AuAl₂, and in an earlier test by 38 in VN."}, "notes": ["The spectrum is that of independent particles, without local fields or spin–orbit coupling. The free electrons' damping isn't calculated, but taken as 0.1 eV. The transitions between bands are smeared by 0.1 eV, and their lifetimes, which would smooth peaks and dips, are left out.", "A reflectance is a flat surface's at normal incidence, and the colour is that of its mirror reflection in daylight. They and ε are means over polarisations. The film is free-standing and has that mean ε, and the sunlight is AM1.5G. The sphere is far smaller than the wavelength, and a value for a range is a mean over photon energy.", "The lowest plasmon is taken as the first energy at which ε₁ rises through zero with an ε₂ under 2, or under 5 if that zero is sharp."], "structure": {"cell": {"a": 3.859, "b": 11.616, "c": 3.809}, "sites": [["Ir", "2a", 0, 0, 0], ["Ir", "4i", 0, 0.334, 0], ["Ir", "4j", 0, 0.1714, 0.5], ["Ga", "2c", 0.5, 0, 0.5]], "relaxed_in": "r²SCAN", "starting_structure": "a calculated one from the Alexandria database"}, "values": {"unscreened_plasma_energy_of_free_electrons_eV": 4.36, "least_unscreened_plasma_energy_over_polarisations_eV": 3.45, "polarisation_of_plasmon_and_onset": "along a", "lowest_plasmon_eV": null, "interband_onset_eV": null, "reflectance_percent": {"450 nm": 64, "550 nm": 68, "633 nm": 68, "650 nm": 69}, "permittivity_at_633_nm": {"ε1": -9.0, "ε2": 41}, "interband_ε2": {"0.5 eV": 94, "0.75 eV": 74, "1 eV": 70, "1.25 eV": 62, "1.5 eV": 52, "2 eV": 40, "3 eV": 21, "5 eV": 9.1}, "plasmonic_quality_−ε1/ε2_at_633_nm": 0.22, "colour_CIELAB": {"L*": 86, "a*": -2, "b*": 3, "C*": 4}, "sunlight_absorbed_by_an_opaque_piece_percent": 31, "daylight_through_a_10_nm_film_percent": 10, "width_of_hyperbolic_range_eV": 0.0, "absorption_of_a_small_sphere_in_water_um2_per_um3": {"400 to 700 nm": 9.0, "700 to 1350 nm": 2.5}, "mean_interband_ε2_from_800_to_2500_nm": 68}, "ground_state": {"method": "r²SCAN", "program": "dft", "energy_above_hull_meV_per_atom": 81, "magnetic_order": "none"}, "notes_on_the_results": {"notes": ["The free electrons' plasma energy is 4.36 eV (4.8 along a, 3.5 along b and 4.7 along c). The plasmon is given for light polarised along a, where the crystal conducts best. That polarisation's ε₁ first rises through zero at 7.32 eV, but with an ε₂ of 5.3 that is too damped to count as a plasmon. That polarisation has no plasmon up to 24 eV.", "For light polarised along a, the ε₂ of the transitions between bands is already over 1 at 0.3 eV, the lowest energy that is looked at, so no onset is given.", "At 633 nm, depending on the polarisation, it reflects 69% along a, 68% along b and 66% along c, a contrast of 3 points.", "The absorption of a small sphere of it in water has no strong, clear peak between 0.5 and 5 eV, but rises to 56 μm² per μm³ by 5 eV. The sphere's plasmon needs ε₁ near −3.5 and a small ε₂.", "From 0.45 eV to 1.49 eV, ε₁ is negative for one polarisation and positive for another, and that is the widest of several such stretches. But to count as hyperbolic it has to be larger in size than ε₂ in both, and no such range is 0.05 eV wide. Within that stretch it comes nearest at 0.63 eV, where ε is −52 + 90i along a, 30 + 80i along b and −25 + 87i along c."]}, "run_times": {"this_property": ["r²SCAN single point with independent-particle optics (6 atoms, 672 k-points, 336-point k-mesh for the optics, 103 bands, k·p interpolation between the k-points): 66 s on 4 vCPUs (AMD EPYC)."]}}